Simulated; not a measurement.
{"formula": "Rb2CoPdCl6", "space_group": "R-3m", "property": "magnetic ground state among collinear orders", "method": {"name": "r²SCAN+U (U = 2.3 eV on Co)", "program": "dft", "known_error": "On oxides and halides with a U in our tests, it told rightly whether a magnet has a net moment or is an antiferromagnet in 158 of 184, missed measured ordered moments by 0.3 μB on average, and gave an order to 10 of 11 that really have none. Its competing phases and elements may have used any of our builds. Put on one zero, their energies agreed within 0.13 meV per atom in nine of ten, but about one magnetic run in fifty ended in another state."}, "notes": ["The moments are spins alone, and a site's is that within a sphere whose radius is about 0.4 of its atom's shortest bond.", "With a U, an order of the d orbitals can distort a crystal far more than it really does."], "caution": "Some of these results are doubtful; see the notes after them.", "values": {"magnetic_order": "ferrimagnetic", "kind_of_order_is_decided_in_this_method": true, "net_moment_μB_per_formula_unit": 1.0, "magnetisation_T": 0.048, "site_moments_μB": {"Co": 2.54, "Pd": -1.17, "Cl": -0.06}, "list_of_orders": [{"order": "the ground state's order (spins opposed in all of the Co–Pd pairs at 4.96 Å, none of the Co–Co pairs at 7.01 Å and none of the Pd–Pd pairs at 7.01 Å)", "energy_meV_per_magnetic_atom": 0}, {"order": "spins opposed in 2/3 of the Co–Pd pairs at 4.96 Å, 2/3 of the Co–Co pairs at 7.01 Å and 2/3 of the Pd–Pd pairs at 7.01 Å", "energy_meV_per_magnetic_atom": 46}, {"order": "spins opposed in half of the Co–Pd pairs at 4.96 Å, all of the Co–Co pairs at 7.01 Å and all of the Pd–Pd pairs at 7.01 Å", "energy_meV_per_magnetic_atom": 92}]}, "structure": {"cell": {"a": 7.03, "c": 17.151}, "sites": [["Rb", "6c", 0, 0, 0.2498], ["Co", "3a", 0, 0, 0], ["Pd", "3b", 0, 0, 0.5], ["Cl", "18h", 0.1644, 0.8356, 0.0815]], "relaxed_in": "r²SCAN+U (U = 2.3 eV on Co)", "starting_structure": "a calculated one from the Open Quantum Materials Database"}, "ground_state": {"method": "r²SCAN+U", "program": "dft", "energy_above_hull_meV_per_atom": 46}, "notes_on_the_results": {"notes": ["By their coarse meshes of k-points, the list's energies can be several meV off.", "The crystal's structure is within 0.1 Å of space group Fm-3m.", "The crystal's relaxation began in space group Fm-3m with 10 atoms in the primitive cell, and didn't keep that symmetry.", "Spins are opposed in all of the Co–Pd pairs at 4.96 Å and in none of the Co–Co pairs at 7.01 Å. The pairs that Cl bridges at over 140° are Co–Cl–Pd at 4.96 Å (180°), all opposed.", "This is the lowest state found from eight collinear starts. The list's distances and energies, per Co or Pd atom, are from rougher runs with fewer k-points, on the structure relaxed from parallel spins. Some spins of a parallel start turned over by themselves, so there is no relaxed parallel state to compare with. The list leaves out further states, from +92 up.", "The electrons with a U may settle in several states, and this is the lowest that a search found in this cell. The orbitals with a U have less symmetry than the starting structure, and the atoms were free to follow. A run that starts from free atoms' orbitals, with high parallel spins, ends instead in a metal. That lies 112 meV per atom above the lowest state that a search of the orbitals finds, with both on a starting guess that a learned potential had relaxed and DFT hadn't.", "The crystal has moments on Pd, which has no U, and in our tests on such compounds the gap in r²SCAN+U was typically a third of HSE06's."]}}